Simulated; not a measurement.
{"formula": "Ca6GeSi2", "space_group": "Immm", "property": "band gap", "method": {"name": "HSE06, without phonons or spin–orbit coupling", "program": "dft", "known_error": "In our tests HSE06 closed several narrow gaps, of up to 0.3 eV, and an optical one of 0.75 eV. A zero can also be false where the real crystal has a lower symmetry."}, "caution": "The crystal's structure or ground state is in some doubt; see the notes after the results.", "values": {"band_gap_eV": 0.0}, "structure": {"cell": {"a": 9.668, "b": 9.931, "c": 10.626}, "sites": [["Ca", "8l", 0, 0.196, 0.2461], ["Ca", "8m", 0.3097, 0, 0.3332], ["Ca", "8n", 0.2721, 0.1772, 0], ["Ge", "2a", 0, 0, 0], ["Ge", "2c", 0.5, 0.5, 0], ["Si", "4g", 0, 0.3399, 0], ["Si", "4j", 0.5, 0, 0.1138]], "relaxed_in": "r²SCAN", "starting_structure": "a calculated one from the Alexandria database"}, "ground_state": {"method": "r²SCAN", "program": "dft", "energy_above_hull_meV_per_atom": 117, "band_gap_eV": 0.0, "magnetic_order": "ferromagnetic", "kind_of_order_is_decided_in_this_method": false}, "notes_on_the_results": {"notes": ["Neither spin has a gap at the Fermi level in HSE06.", "The remaining notes are on the crystal's structure and ground state.", "The magnetic order is undecided, since a rougher run with opposed spins, which are slight within the atomic spheres, ended near or below parallel spins and wasn't followed up. DFT often gives a metal weak moments that the real one lacks, so this one's may not be real."]}, "run_times": {"this_property": ["HSE06 single point with band energies (18 atoms, 3×3×3 k-mesh, bands at 13 k-points, spin-polarised): 1.8 min on 16 vCPUs (Intel Xeon)."]}}